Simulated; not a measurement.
{"formula": "Zr3V3C", "space_group": "Fd-3m", "property": "dilute substitutional solute", "of": {"solute": "Cu"}, "method": {"name": "r²SCAN supercell, relaxed in a fixed cell and corrected for its strain", "program": "dft", "known_error": "In pure non-magnetic metals, plain r²SCAN missed 22 measured heats of solution by 0.13 eV on average and up to 0.5, 32 changes of volume by 0.6 Å³ and up to 3.8, with transition metals' the worst, and 18 bindings with a vacancy by 0.07 eV and up to 0.2, and all three heats at saturation were 0.3 to 0.7 eV too high; no compound was checked; no magnet was checked in this functional."}, "notes": ["One atom of Cu took the place of one of V or C or Zr in an antiferromagnetic supercell of 56 atoms that repeats every 8.7 Å, and the atoms were relaxed in the fixed cell. Each of five unlike sites was calculated.", "An element's sites are numbered in the order in which the structure lists them.", "The remaining notes are on the crystal's structure and ground state.", "r²SCAN can give a metal moments that are too large, or that the real one lacks, and can choose the wrong order."], "caution": "Some of these results are doubtful; see the notes after them.", "values": {"replaces": "V", "site": ["V", "32e", 0.2012, 0.2012, 0.2012], "heat_of_solution_from_its_element_eV": -0.49, "chemical_potential_of_the_replaced_atom_for_that_heat_from_its_element_eV": 0.0, "heat_of_solution_at_saturation_eV": -0.1, "change_of_volume_Å3_per_solute_atom": -1.9}, "structure": {"origin_choice": 2, "cell": {"a": 12.302}, "sites": [["Zr", "48f", 0.4359, 0.125, 0.125], ["V", "16c", 0, 0, 0], ["V", "32e", 0.2012, 0.2012, 0.2012], ["C", "16d", 0.5, 0.5, 0.5]], "relaxed_in": "r²SCAN", "starting_structure": "a calculated one from the Materials Project"}, "ground_state": {"method": "r²SCAN", "program": "dft", "energy_above_hull_meV_per_atom": 87, "magnetic_order": "antiferromagnetic"}, "notes_on_the_results": {"notes": ["Its heat of solution on V2 is −0.49 eV, counted from fcc Cu (space group Fm-3m), so dissolving it gives off heat. By these energies the host lies above a mixture of other phases, and so can't grow in equilibrium. The conditions that those would set stand in for its growth, with a chemical potential, counted from the element at 0 K, of 0.00 eV for V. The heat would be −0.26 eV on V1, 0.66 eV on C, 2.43 eV on Zr and 2.61 eV on Zr. At saturation the heat on V2 is −0.10 eV, with chemical potentials, counted from the elements at 0 K, of −0.39 eV for Cu and 0.00 eV for V, in equilibrium with elemental V, elemental Zr, solid Zr₂C (structure by analogy) and solid Zr₃CuC from OQMD. That heat depends on how stable solid Zr₂C and solid Zr₃CuC really are, for which only a predicted structure was used. With little or no cost even then, it may dissolve far beyond the dilute limit, or form a compound that isn't listed. The host lies 87 meV per atom above its competing phases of other formulas, and is taken as level with them for the chemical potentials, which is a convention: setting them by the host and some of those phases could move a heat by many times that much.", "With the Cu on V2, relaxing moves the nearest atoms: 6 V by 0.02 Å inwards on average; 3 Zr by under 0.01 Å on average. The Cu ends 0.07 Å off the site, and as nearest neighbours has 6 V at 2.60 to 2.73 Å and 3 Zr at 2.97 Å. By the cell's stress and the host's bulk modulus, each atom of Cu would shrink the crystal by 1.9 Å³, or 12% of a mean atom's volume. The Cu itself has next to no moment. The cell has a net moment of 1.41 μB.", "On V1 the Cu would change the volume by −1.1 Å³, and has 6 V at 2.63 Å. On C it would change the volume by +13.3 Å³, ends 0.65 Å off the site, and has 6 Zr at 2.43 to 2.89 Å. On Zr it would change the volume by −10.4 Å³, and has 2 C at 2.22 Å. On Zr it would change the volume by −9.1 Å³, and has 2 C at 2.29 Å.", "No site between the atoms was calculated. Each cell was relaxed again after the Cu had been pushed 0.3 Å off its place, so that no symmetry could hold it. That lowered the cell's energy by 0.06 eV for the lone Cu on C, and the results above are for that form. A lower form may still have been missed. Zero-point motion and the entropy of vibrations are left out.", "The remaining notes are on the crystal's structure and ground state.", "In its magnetic order, a distortion strains the crystal by up to 0.7% and shifts atoms by up to 0.01 Å, which is averaged out in the structure that is given."]}, "run_times": {"this_property": ["Choice of a supercell: 2 s on 16 vCPUs (Intel Xeon).", "r²SCAN single point (28 atoms, 300 k-points, spin-polarised): 3.0 min on 16 vCPUs (AMD EPYC).", "r²SCAN single point, 25 runs (spin-polarised): from 72 s (56 atoms, 3×3×3 k-mesh) to 15 min (56 atoms, 150 k-points) on 16 vCPUs (AMD EPYC), summing to 2.3 h.", "r²SCAN relaxation in a fixed cell, 16 runs (56 atoms, 3×3×3 k-mesh, spin-polarised): from 98 s (4 steps) to 6.1 min (7 steps) on 16 vCPUs (AMD EPYC), summing to 64 min.", "Together these used 54 vCPU-hours.", "Its runs, timed or not, include those on the perfect crystal, but not any shared ones behind its elements' energies and its competing phases."]}}